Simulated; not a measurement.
{"property": "core-level binding energies and their shifts (XPS)", "surface": "bare Al(111)", "species": "SiH3(NMe2) ((dimethylamino)silane), adsorbed whole. Its N is bonded to 1 Al of the surface.", "structure_from": "r²SCAN+rVV10 in our DFT code relaxed it, after a search with a learned potential. It's the lowest structure found in which the adsorbate stays whole, and its reactions, which may lead lower, weren't searched for. In that functional it lies at -0.65 eV from the clean slab and the free adsorbate.", "series": ["Core levels after adsorption of the dimethylaminosilanes on bare Al(111), changing the number of amino groups", "Core levels after adsorption of the monoaminosilanes on bare Al(111), changing the amino group", "Core levels after adsorption of SiH3(NMe2) on the close-packed faces of bare metals, changing the metal"], "slab": "The slab was cut from the bulk crystal, with 4 atomic layers. The lowest 2 are held at the bulk's places. Here its cell has 64 Al, Si, 9 H, 2 C and N in all, on 1.10 nm², which makes 0.91 of the added species per nm².", "definition": "A binding energy is the energy that takes one electron out of that atom's core shell, with the other electrons relaxed and the nuclei held, as in the main line of an X-ray photoelectron spectrum (XPS). It counts from the Fermi level. For a shift from a gas, the clean face's work function is added. A shift is this line less the other, so that a positive one is a higher binding energy. Its initial-state part is the change in the depth of the shell's Kohn–Sham level without a hole, and its final-state part is the rest, which is negative where the hole is better screened. Satellites, multiplets and vibrations are left out.", "method": "Plane-wave PAW DFT in VASP 6.6.1, in r²SCAN, RPBE and PBEsol, all on that one structure, with a cutoff of 450 eV, real-space projectors, Gaussian smearing of 0.15 eV, a Γ-centred 3×3 mesh, and the Coulomb kernel cut off across the vacuum. The PAW files are Al_GW, Si_GW, H, C and N_GW. Each energy is the difference of two self-consistent total energies, with and without the hole (ΔSCF). The hole is spherical and has no spin, and the rest of the core is frozen. The runs have no spin. The electron goes to the Fermi level. Our own classical correction, for a charge and its mirror image with the calculated dipole, takes out the repulsion of the hole's periodic images. Charges are Bader's, from critic2, and count the hole's own. They're only a rough guide to a shift, since a hole makes its atom's basin swell, and the border between two atoms of one element moves easily. So a species' gain of Bader electrons overstates what the hole draws from the slab, most of all where its atom is bonded to the surface. A bond here is a distance within about 0.4 Å of the sum of two covalent radii.", "scale": "The calculation gives only differences, so each functional is made to match one measured line of each element, which no shift depends on: Si 2p3/2 at 107.1 eV in SiH4 gas (our estimate from the 107.3 eV that Ozaki et al., 2016 give for Si 2p, which we take for the doublet's centre); N 1s at 405.52 eV in NH3 gas (as given by Jana and Herbert, 2023); C 1s at 290.84 eV in CH4 gas (as given by Wang and Chong, 2025); Al 2p3/2 at 72.7 eV from the Fermi level in aluminium (as given by Preobrajenski et al., 2021).", "known_errors": "Our lab check was on faces of metals, clean and with atoms or small molecules. r²SCAN missed 19 measured shifts of the substrate's own top atoms by 0.07 eV on average, or 20% of their mean size (RPBE by 0.06 eV and PBEsol by 0.06 eV), and by 0.1 at most, and had the right sign in 15 of the 15 of 0.2 eV or more. It missed 34 binding energies by 0.20 eV on average, or 0.05% (RPBE by 0.26 eV and PBEsol by 0.27 eV), and by 0.7 at most. In a change of those from one species or surface to another it missed by 0.29 eV, or 23% of the changes' mean size. That met our own marks. It had no case like this one, with such a species on this sort of substrate, so these values' errors may be larger. On the molecules by which we chose the PAW files, r²SCAN's shifts differed on average from those of all-electron PySCF, whose whole core relaxes, by 0.18 eV for Si (7%; 6 molecules; 0.11 eV in the final-state part alone), 0.04 eV for N (1%; 8 molecules; 0.02 eV in the final-state part alone), 0.05 eV for C (1%; 10 molecules; 0.03 eV in the final-state part alone) and 0.15 eV for Al (6%; 6 molecules; 0.09 eV in the final-state part alone). In tests on Al, Cu or Ru, a line moved by 0.02 eV on average and 0.07 at most with the holes twice as far apart, at the same coverage (6 holes, in PBEsol); by 0.01 eV on average and 0.02 at most with a finer k-mesh (6 holes, in PBEsol); by 0.04 eV on average and 0.14 at most with a cutoff of 600 eV and exact projectors (6 holes, in r²SCAN). At the top of a tall species the holes' distance moved one by 0.11 eV. No thicker slab of a metal was tested. No shift of a surface species from a free molecule was checked against measurements, and such a one also has the error of the face's vacuum level. The lines are for this coverage, and include the field of the species in the other cells. In three PBEsol tests outside metals, a quarter of the coverage moved a line by 0.14 to 0.37 eV, or 14 to 27% of the species' change to the vacuum level. A line also depends on its structure: bonds 0.02 Å shorter moved one molecule's Hf 4f by 0.22 eV.", "substrate": {"about": "Its own lines are of a hole in a supercell of 64 atoms of the bulk crystal, at the slab's calculated lattice. The scales' crystals have lattices of their own, so even a pure metal's line can differ a little from the one that sets its scale.", "binding_energy_eV": {"Al 2p3/2": {"r²SCAN": 72.65, "RPBE": 72.64, "PBEsol": 72.64}}, "clean_face's_work_function_eV": {"r²SCAN": 4.07, "RPBE": 3.97, "PBEsol": 4.1}, "work_function_with_the_species_in_r²SCAN_eV": 3.14}, "lines": [{"line": "Si 2p3/2", "atom": "Si1", "which_is": "Si in SiH3(NMe2), bonded to 3 H and N", "atoms_like_it_with_itself": 1, "bond_lengths_ang": {"H": [1.48, 1.48, 1.49], "N": [1.8]}, "height_over_the_clean_face's_outermost_heavy_atom_ang": 3.4, "binding_energy_eV": {"r²SCAN": 101.83, "RPBE": 101.73, "PBEsol": 101.65}, "shifts": [{"from": "free SiH3(NMe2)'s Si bonded to 3 H and N", "eV": {"r²SCAN": -0.81, "RPBE": -0.96, "PBEsol": -0.93}, "initial-state_part_in_r²SCAN_eV": 1.58, "final-state_part_in_r²SCAN_eV": -2.39}], "in_r²SCAN": {"bader_charge_without_and_with_the_hole_e": [2.69, 1.74], "species'_gain_of_bader_electrons_with_the_hole": 0.61, "correction_for_the_hole's_images_already_included_eV": -0.03}}, {"line": "N 1s", "atom": "N2", "which_is": "N in SiH3(NMe2), bonded to 2 C and Si, and to Al of the surface", "atoms_like_it_with_itself": 1, "bond_lengths_ang": {"C": [1.49, 1.49], "Si": [1.8], "surface Al": [2.21]}, "height_over_the_clean_face's_outermost_heavy_atom_ang": 2.7, "binding_energy_eV": {"r²SCAN": 400.24, "RPBE": 400.18, "PBEsol": 400.28}, "shifts": [{"from": "free SiH3(NMe2)'s N bonded to 2 C and Si", "eV": {"r²SCAN": -0.03, "RPBE": -0.16, "PBEsol": -0.12}, "initial-state_part_in_r²SCAN_eV": 2.47, "final-state_part_in_r²SCAN_eV": -2.5}], "in_r²SCAN": {"bader_charge_without_and_with_the_hole_e": [-1.6, -1.38], "species'_gain_of_bader_electrons_with_the_hole": 0.41, "correction_for_the_hole's_images_already_included_eV": -0.05}}, {"line": "C 1s", "atom": "C3", "which_is": "C in SiH3(NMe2), bonded to 3 H and N", "atoms_like_it_with_itself": 2, "bond_lengths_ang": {"H": [1.09, 1.09, 1.1], "N": [1.49]}, "height_over_the_clean_face's_outermost_heavy_atom_ang": 3.3, "doubt": "With a hole in every cell the work function is under 2 eV, so the species probably draws too many electrons. In one such test, putting the holes twice as far apart cut those by 30%, and the line by 0.11 eV.", "binding_energy_eV": {"r²SCAN": 286.53, "RPBE": 286.44, "PBEsol": 286.4}, "shifts": [{"from": "free SiH3(NMe2)'s C bonded to 3 H and N", "eV": {"r²SCAN": -0.95, "RPBE": -1.07, "PBEsol": -1.04}, "initial-state_part_in_r²SCAN_eV": 1.36, "final-state_part_in_r²SCAN_eV": -2.31}], "in_r²SCAN": {"bader_charge_without_and_with_the_hole_e": [0.24, -0.83], "species'_gain_of_bader_electrons_with_the_hole": 0.42, "correction_for_the_hole's_images_already_included_eV": -0.05}}, {"line": "Al 2p3/2", "atom": "Al4", "which_is": "surface Al bonded to 6 Al, and to N of the species", "atoms_like_it_with_itself": 1, "bond_lengths_ang": {"Al": [2.85, 2.85, 2.86, 2.86, 2.87, 2.87], "species N": [2.21]}, "height_over_the_clean_face's_outermost_heavy_atom_ang": 0.5, "binding_energy_eV": {"r²SCAN": 73.1, "RPBE": 73.12, "PBEsol": 73.12}, "shifts": [{"from": "the substrate's own line", "eV": {"r²SCAN": 0.45, "RPBE": 0.48, "PBEsol": 0.47}, "initial-state_part_in_r²SCAN_eV": 0.51, "final-state_part_in_r²SCAN_eV": -0.06}], "in_r²SCAN": {"bader_charge_without_and_with_the_hole_e": [0.5, -0.65], "correction_for_the_hole's_images_already_included_eV": 0.0}}], "agreement_of_the_functionals": {"shifts_whose_sign_they_agree_on": 3, "shifts_whose_sign_they_disagree_on": 0, "other_shifts_within_0.1_eV_of_zero_in_one_or_more": 1, "their_mean_span": "0.11 eV, or 19% of the shifts' mean size"}, "clean_face's_top_atoms'_binding_energies_in_r²SCAN_eV": ["Al bonded to 9 Al, 0.0 Å deep: 72.58", "Al bonded to 12 Al, 2.3 Å deep: 72.63"], "structure": {"about": "In Å, with z along the outward normal. The atoms with lines are numbered, and the rest of the species and the slab's nearest atoms follow.", "cell_ang": [[11.281, 0.0, 0.0], [-5.641, 9.77, 0.0], [0.0, 0.0, 22.0]], "atoms": ["Si1 0.00 0.00 0.00", "N2 1.42 -0.88 -0.67", "C3 1.38 -2.27 -0.15", "Al4 1.41 -0.87 -2.88", "H -1.24 -0.69 -0.43", "H 0.06 1.41 -0.42", "H 0.15 -0.10 1.48", "C 2.65 -0.23 -0.15", "H 3.53 -0.77 -0.52", "H 2.67 -0.26 0.95", "H 2.71 0.80 -0.49", "H 2.24 -2.83 -0.54", "H 1.41 -2.28 0.94", "H 0.47 -2.77 -0.50", "Al 0.02 1.56 -3.40", "Al -1.39 -0.87 -3.40", "Al 2.82 1.57 -3.41", "Al 0.01 -3.30 -3.42", "Al 2.83 -3.31 -3.39", "Al 4.24 -0.87 -3.40", "Al 0.04 -0.07 -5.68", "Al 1.43 -2.48 -5.69", "Al 2.82 -0.08 -5.68"]}, "run_times": ["the ground state of a slab in VASP, in PBEsol and then RPBE and then r²SCAN (77 atoms): 580 s on 16 vCPUs (Intel Xeon).", "a core hole of a slab in VASP, in PBEsol and then RPBE and then r²SCAN, 4 runs (77 atoms): 442 to 780 s each on 16 vCPUs (AMD EPYC, Intel Xeon)."]}